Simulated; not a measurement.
{"formula": "PbTeO4", "space_group": "C2/c", "property": "orbital make-up of the electronic states", "method": {"name": "r²SCAN, with Löwdin's projections of the states", "program": "our DFT code", "known_error": "In our tests on 61 crystals, our DFT code and VASP agreed within 0.05 eV on a centre and 1 point on a share nine times in ten, but another choice of orbitals often changes a share by 10 to 60% of itself, and typically moves a centre by 0.1 eV, or by 0.3 for an early metal's d and 0.7 for a metal's p."}, "notes": ["Our DFT code projects the states on free atoms' orbitals, made orthogonal by Löwdin's method, and our own script averages over energy, so counts and shares are approximate.", "A shell's centre is the mean energy of the middle 80% of its filled states, over all its element's atoms, and its marks are the means around their 10% and 90% points. Its count includes its share of the bonds, so a formally empty shell has one too.", "What a shell has below the lowest energy that is counted, as in the 2s bands of N, O and F, is left out, so its count can be short.", "Energies are from the valence-band top, and states are counted down to −12 eV, or −17 for Pb 6s and Te 5s. A shell may have gaps between its marks, so its centre is a mean and needn't be a level. Weight in a distant band can pull a mark far out, and the centre too.", "The shares of the highest filled and the lowest empty state are means over any states that are degenerate with them. Those within 0.3 eV can differ, since a flatter band nearby can outweigh that state.", "The rest of the states lies in shells that aren't named, such as most elements' outer s, or in no orbital, as between the atoms.", "These states are calculated without spin–orbit coupling, which would split Pb 6p and Te 5p.", "The remaining notes are on the crystal's structure and ground state.", "The gap in r²SCAN is typically 20 to 30% too narrow, by our tests."], "values": {"filled_shells": {"Pb 6s": {"electrons_per_atom": 1.8, "centre_eV": -4.82, "lower_mark_eV": -7.5, "upper_mark_eV": -0.3}, "Pb 6p": {"electrons_per_atom": 0.9, "centre_eV": -3.12, "lower_mark_eV": -6.0, "upper_mark_eV": -0.7}, "Te 5s": {"electrons_per_atom": 0.7, "centre_eV": -9.94, "lower_mark_eV": -11.4, "upper_mark_eV": -5.8}, "Te 5p": {"electrons_per_atom": 1.3, "centre_eV": -5.81, "lower_mark_eV": -8.4, "upper_mark_eV": -3.4}, "O 2p": {"electrons_per_atom": 5.0, "centre_eV": -2.61, "lower_mark_eV": -6.6, "upper_mark_eV": -0.7}}, "shares_within_0.3_eV_of_the_valence_band_top_percent": {"O 2p": 67, "Pb 6s": 23, "Pb 6p": 7, "Te 5p": 1, "the rest": 2}, "shares_within_0.3_eV_of_the_conduction_band_bottom_percent": {"O 2p": 45, "Te 5s": 28, "Pb 6p": 13, "Pb 6s": 2, "Te 5p": 1, "the rest": 11}, "shares_of_the_highest_filled_state_percent": {"O 2p": 64, "Pb 6s": 27, "Pb 6p": 8, "the rest": 1}, "shares_of_the_lowest_empty_state_percent": {"O 2p": 44, "Te 5s": 28, "Pb 6p": 15, "Pb 6s": 2, "the rest": 9}}, "structure": {"cell": {"a": 12.392, "b": 4.97, "c": 5.449, "beta": 105.66}, "sites": [["Pb", "4e", 0, 0.2431, 0.25], ["Te", "4c", 0.25, 0.25, 0], ["O", "8f", 0.1044, 0.384, 0.9406], ["O", "8f", 0.1969, 0.0486, 0.6773]], "relaxed_in": "r²SCAN", "starting_structure": "a calculated one from the Open Quantum Materials Database"}, "ground_state": {"method": "r²SCAN", "program": "our DFT code", "energy_above_hull_meV_per_atom": 0, "magnetic_order": "none"}, "run_times": {"this_property": ["Our DFT code, r²SCAN single point with density of states (12 atoms, 180 k-points, 1,584-point k-mesh for the density of states): 36 s on 16 vCPUs (Intel Xeon)."]}}